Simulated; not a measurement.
{"formula": "CaSnO3", "space_group": "R-3", "property": "Mössbauer parameters", "of": {"nucleus": "119Sn"}, "method": {"name": "r²SCAN", "program": "dft", "known_error": "In our tests its isomer shifts missed 27 measured ones by 0.12 mm/s on average, and its splittings were typically a quarter off, and too large for tin(II)."}, "notes": ["The parameters are for atoms at rest. The splitting has the sign of eQVzz, for the excited nucleus's tabulated quadrupole moment Q of −132 mb (Stone, IAEA, INDC(NDS)-0833, 2021).", "The isomer shift is against CaSnO₃ or SnO₂, from the density at the nucleus by a straight line that is fitted to measured shifts. How well it ranks similar crystals hasn't been tested.", "Spin–orbit coupling is left out, which can move the gradients at and beside Sn. In our tests it moved some heavy elements' by next to nothing, and Bi's in Bi₂Se₃ by over half.", "The remaining notes are on the crystal's structure and ground state.", "A real form can lie above another if it is made at high pressure or temperature. DFT can also misrank two forms, as r²SCAN puts rutile above anatase, and hcp Co above bcc.", "The gap in r²SCAN is typically 20 to 30% too narrow, by our tests."], "values": {"sites": {"Sn": {"isomer_shift_mm_per_s": 0.19, "quadrupole_splitting_mm_per_s": -0.26, "Vzz_1e21_V_per_m2": 3.14, "asymmetry": 0, "Vzz_axis": "along c"}}}, "structure": {"cell": {"a": 5.502, "c": 15.302}, "sites": [["Ca", "6c", 0, 0, 0.1376], ["Sn", "6c", 0, 0, 0.3456], ["O", "18f", 0.0196, 0.3885, 0.924]], "relaxed_in": "r²SCAN", "starting_structure": "a measured one from the Crystallography Open Database"}, "ground_state": {"method": "r²SCAN", "program": "dft", "energy_above_hull_meV_per_atom": 13, "magnetic_order": "none"}, "notes_on_the_results": {"notes": ["By Löwdin's projections, Sn's valence shell holds 0.82 s and 1.48 p electrons, of which the p orbital along the axis of Vzz holds 0.49 electrons, and the two across it 0.50 each on average. These counts move charge from anions to cations, so they compare only between sites with like neighbours, and to about 0.03 electron. So small an imbalance says little about the gradient. In a few test crystals an s electron was worth about +3.6 mm/s of shift, and a p electron −0.4.", "The remaining notes are on the crystal's structure and ground state.", "The crystal lies 13 meV per atom above another structure of this formula, a measured one (COD 9015404) in space group Pnma."]}, "run_times": {"this_property": ["r²SCAN single point with electric field gradients (10 atoms, 320 k-points): 8 s on 4 vCPUs (AMD EPYC).", "r²SCAN single point (10 atoms, 320 k-points): 10 s on 4 vCPUs (AMD EPYC).", "Together these used 72 vCPU-seconds."]}}